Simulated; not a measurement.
{"formula": "InVF6", "space_group": "P-31c", "property": "band gap", "method": {"name": "HSE06, without phonons or spin–orbit coupling", "program": "dft", "known_error": "In our tests on 44 magnetic insulators of 3d metals, HSE06 missed the measured gap, mostly an edge of absorption, by 0.7 eV on average, and was usually too wide."}, "notes": ["The least direct gap is taken within one spin.", "Excitations within a partly filled d shell can absorb light far below this gap.", "HSE06 with spin–orbit coupling isn't set up here for magnets.", "Spin–orbit coupling, which is left out, may change this gap.", "The remaining notes are on the crystal's structure and ground state.", "r²SCAN+U can choose the wrong magnetic order, or give one to a crystal that really has none."], "caution": "The crystal's structure or ground state is in some doubt; see the notes after the results.", "values": {"band_gap_eV": 3.69, "gap_type": "indirect, but nearly direct", "valence_top_at": "Γ", "conduction_bottom_at": "M", "least_direct_gap_eV": 3.71, "least_direct_gap_at": "M", "band_gap_with_spin_orbit_eV": null, "sizes_of_the_largest_moments_within_atomic_spheres_μB": {"V": 1.56}}, "structure": {"cell": {"a": 5.061, "c": 9.472}, "sites": [["In", "2c", "1/3", "2/3", 0.25], ["V", "2b", 0, 0, 0], ["F", "12i", 0.0181, 0.3201, 0.1202]], "relaxed_in": "r²SCAN+U (U = 1 eV on V)", "starting_structure": "a calculated one from the Alexandria database"}, "ground_state": {"method": "r²SCAN+U", "program": "dft", "energy_above_hull_meV_per_atom": 7, "band_gap_eV": 1.85, "magnetic_order": "ferromagnetic", "kind_of_order_is_decided_in_this_method": false}, "notes_on_the_results": {"notes": ["Both edges belong to the majority spin.", "The remaining notes are on the crystal's structure and ground state.", "The magnetic order is undecided, since the lowest states are too close to rank with confidence."]}, "run_times": {"this_property": ["HSE06 single point with band energies (16 atoms, 48 k-points, bands at 2 k-points, spin-polarised): 47 s on 16 vCPUs (AMD EPYC)."]}}